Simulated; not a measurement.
{"formula": "Ag2S2O7", "space_group": "P-1", "property": "Seebeck coefficient against doping and temperature", "of": {"carriers": "electrons"}, "method": {"name": "Boltzmann equation at a constant relaxation time, on r²SCAN's bands with spin–orbit coupling", "program": "The DFT code and BoltzTraP2 26.3.1"}, "notes": ["BoltzTraP2 interpolated the bands from 167 k-points that symmetry leaves distinct, and misses further points near the edges by about 1 meV.", "Each mass is that of one parabolic band with as many electrons and the same conductivity or Seebeck coefficient.", "The values without an axis are for grains of all orientations side by side. In so low a symmetry the axes are the conductivity's principal ones, which are found anew at each doping and temperature.", "While one sign of carrier conducts, the coefficient depends on how the relaxation time changes with energy, and not on its length. The second set of values has scattering in proportion to the density of states, which in doped crystals missed measurements by more, nearly always falling short, and sometimes had the wrong sign.", "The highest power factor is sought among the dopings of 10¹⁷ to 10²¹ per cm³ that give the coefficient the carriers' own sign, and leave the Fermi level within 0.5 eV of the gap.", "Doping only moves the Fermi level in the static crystal's bands, which is crude at 10²¹ per cm³. Phonon drag and polarons are left out, and whether the crystal can be so doped or so heated isn't calculated.", "The remaining notes are on the crystal's structure and ground state.", "r²SCAN puts Cu's and Ag's filled d levels too high, so such a compound's gap is typically 0.8 to 1.5 eV too narrow, and can close."], "caution": "Some of these results are doubtful; see the notes after them.", "values": {"net_doping_per_cm3": [1e+18, 1e+19, 1e+20, 1e+21], "seebeck_coefficient_microvolt_per_K": {"300 K": [-405, -215, -69, null], "600 K": [-496, -300, -125, null], "900 K": [-549, -352, -168, null]}, "seebeck_coefficient_with_scattering_by_density_of_states_microvolt_per_K": {"300 K": [-356, -171, -45, null], "600 K": [-447, -253, -88, null], "900 K": [-498, -302, -124, null]}, "seebeck_coefficient_by_axis_microvolt_per_K": {"best conducting": {"300 K": [-406, -215, -70, null], "600 K": [-496, -300, -126, null], "900 K": [-550, -353, -169, null]}, "second": {"300 K": [-405, -214, -69, null], "600 K": [-495, -299, -124, null], "900 K": [-548, -351, -166, null]}, "third": {"300 K": [-406, -215, -69, null], "600 K": [-496, -300, -125, null], "900 K": [-549, -352, -167, null]}}, "conductivity_over_relaxation_time_1e18_per_ohm_m_s": {"300 K": [0.055, 0.55, 5.3, null], "600 K": [0.053, 0.53, 5.2, null], "900 K": [0.052, 0.52, 5.0, null]}, "conductivity_over_relaxation_time_by_axis_1e18_per_ohm_m_s": {"best conducting": {"300 K": [0.056, 0.56, 5.4, null], "600 K": [0.055, 0.55, 5.3, null], "900 K": [0.054, 0.54, 5.2, null]}, "second": {"300 K": [0.055, 0.55, 5.2, null], "600 K": [0.053, 0.53, 5.1, null], "900 K": [0.052, 0.51, 5.0, null]}, "third": {"300 K": [0.053, 0.53, 5.1, null], "600 K": [0.052, 0.52, 5.0, null], "900 K": [0.05, 0.5, 4.9, null]}}, "fermi_level_above_the_conduction_band_bottom_eV": {"300 K": [-0.06, 0.01, 0.15, null], "600 K": [-0.17, -0.04, 0.13, null], "900 K": [-0.3, -0.12, 0.11, null]}, "conductivity_mass_in_electron_masses": {"300 K": [0.51, 0.52, 0.54, null], "600 K": [0.53, 0.53, 0.55, null], "900 K": [0.54, 0.54, 0.56, null]}, "seebeck_mass_in_electron_masses": {"300 K": [0.5, 0.51, 0.51, null], "600 K": [0.51, 0.51, 0.51, null], "900 K": [0.51, 0.51, 0.52, null]}, "highest_power_factor_over_relaxation_time_1e10_W_per_m_K2_s": {"300 K": 3.0, "600 K": 8.1, "900 K": 15}, "doping_at_that_power_factor_per_cm3": {"300 K": 3e+19, "600 K": 9e+19, "900 K": 2e+20}, "seebeck_coefficient_at_that_power_factor_microvolt_per_K": {"300 K": -131, "600 K": -135, "900 K": -136}, "gap_of_these_bands_eV": 2.94}, "structure": {"cell": {"a": 6.783, "b": 6.818, "c": 6.924, "alpha": 87.13, "beta": 63.37, "gamma": 85.08}, "sites": [["Ag", "2i", 0.2022, 0.3806, 0.2889], ["Ag", "2i", 0.205, 0.8697, 0.9328], ["S", "2i", 0.2895, 0.3759, 0.777], ["S", "2i", 0.3012, 0.8766, 0.3793], ["O", "2i", 0.1431, 0.9025, 0.6031], ["O", "2i", 0.1612, 0.4405, 0.663], ["O", "2i", 0.1804, 0.2393, 0.9578], ["O", "2i", 0.2374, 0.7498, 0.2573], ["O", "2i", 0.3836, 0.5313, 0.8376], ["O", "2i", 0.3941, 0.0557, 0.2632], ["O", "2i", 0.4931, 0.2481, 0.5909]], "relaxed_in": "r²SCAN", "starting_structure": "a calculated one from the Materials Project"}, "ground_state": {"method": "r²SCAN", "program": "dft", "energy_above_hull_meV_per_atom": 0, "magnetic_order": "none"}, "notes_on_the_results": {"notes": ["The bands have a gap of 2.94 eV, against a gap of 2.99 eV without spin–orbit coupling.", "Within 0.3 eV of their bottom, the conduction bands have minima at Γ (one valley).", "A null Seebeck coefficient at one doping is where the Fermi level would lie over 0.5 eV beyond the gap, which wasn't calculated."], "on_the_method": {"known_error": "In our only tests with gaps over 1 eV in r²SCAN, on three oxides and TiCoSb, whose gaps reach 2.2 eV, it fell short of all 14 measured coefficients, typically by a third."}}, "run_times": {"this_property": ["r²SCAN+SOC single point with band energies, 3 runs (22 atoms, 36 k-points): from 27 s (bands at 20 k-points) to 56 s (bands at 111 k-points) on 16 vCPUs (AMD EPYC), summing to 2.2 min.", "BoltzTraP2, band interpolation and Boltzmann transport (22 atoms, 18 bands, 167 irreducible k-points): 8 s on 4 vCPUs (AMD EPYC).", "BoltzTraP2, band interpolation and search for valleys (22 atoms, 18 bands, 167 irreducible k-points): 4 s on 4 vCPUs (AMD EPYC).", "Together these used 37 vCPU-minutes."]}}